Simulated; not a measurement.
{"formula": "V3Au", "space_group": "Pm-3n", "property": "a calculation that gave no result", "of": {"calculation": "a search for hops corrected by DFT", "settings": {"ion": "V", "by": "interstitial", "directions": 1}}, "method": {"name": "a search for hops corrected by DFT, for the crystal as relaxed in r²SCAN", "program": "UPET 0.3.1, and the DFT code"}, "notes": ["The remaining notes are on the crystal's structure and ground state.", "r²SCAN can give a metal moments that are too large, or that the real one lacks, and can choose the wrong order."], "caution": "The crystal's structure or ground state is in some doubt; see the notes after the results.", "structure": {"cell": {"a": 4.884}, "sites": [["V", "6c", 0.25, 0, 0.5], ["Au", "2a", 0, 0, 0]], "relaxed_in": "r²SCAN", "starting_structure": "a calculated one from the Materials Project"}, "ground_state": {"method": "r²SCAN", "program": "dft", "energy_above_hull_meV_per_atom": 0, "magnetic_order": "antiferromagnetic"}, "notes_on_the_results": {"notes": ["No barrier is given for interstitial V, since DFT didn't settle the saddle in 10 steps from the learned potential's structure. The search ran in the learned potential PET-OMat, in a supercell of 64 atoms that repeats every 9.8 Å, with the crystal's lattice held. The interstitial is neutral, since the crystal is a metal. As the potential relaxes it in this supercell, without DFT, the interstitial is a pair of V atoms 1.94 Å apart that share one V site. Energies are counted from the interstitial's lowest form, and the potential's values, in the same supercell, are in brackets. Those values, all of the potential's other figures below and the lengths of the hops come from structures that the potential relaxed and DFT didn't. The hop calculated in r²SCAN is one in which 3 atoms move together, by 1.31, 0.97 and 0.97 Å, with its saddle at 0.83 eV (0.36). DFT's steps broke off before they had settled the saddle at 0.83 eV, so that energy is only the last step's, and is no result. The potential's own energies, on structures that it relaxed and DFT didn't, give 0.36 eV in this supercell. Taken as they stand, DFT's give a path in all three directions at 0.83 eV. That figure comes from a run that broke down, so it is no result. For such a defect a potential can be much farther from DFT than for a simple ion in a salt. In the supercell the potential has 0.36 eV for the saddle that limits its own easiest path, and on the same structures, with no atom moved, a second potential, MACE-MPA-0, has 0.38 eV.", "The remaining notes are on the crystal's structure and ground state.", "In its magnetic order, a distortion strains the crystal by up to 0.6%, which is averaged out in the structure that is given."]}, "run_times": {"this_calculation": ["The learned potential PET-OMat, relaxations and nudged elastic bands for an interstitial's hops, then single points of the smaller cell in MACE-MPA-0 (65 atoms, at least 3 paths, minima and saddles relaxed again with 257 atoms): 95 s on 16 vCPUs (Intel Xeon).", "The learned potential PET-OMat, finite-difference Hessian to precondition DFT's steps, 2 runs (65 atoms): 39 to 45 s each on 4 vCPUs (AMD EPYC).", "r²SCAN single point, 14 runs (65 atoms, 54 k-points, spin-polarised): 3.4 to 8.6 min each on 16 vCPUs (AMD EPYC), summing to 80 min.", "Together these used 22 vCPU-hours."]}}